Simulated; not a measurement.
{"material": "amorphous Hf₆₇Y₃₃ oxynitride with 22% N", "nominal_atomic_percent": {"Hf": 25.25, "N": 13.71, "O": 48.6, "Y": 12.44}, "how_its_cells_were_made": "The learned potential PET-MAD-S 1.6 cooled 6 melts of about 100 atoms (starting temperature 4300 to 4500 K) at 96 to 290 K/ps, with its pressure corrected to DFT's, to 45% of their starting temperature, and then to 300 K in a few ps. VASP, in r²SCAN+rVV10 without spin, then relaxed each glass's atoms and volume at 0 K. Springs kept the hot anions from pairing. So fast a quench leaves more disorder than a real glass has, and the composition may really crystallise or unmix.", "cell": "Number 3 of 6. One cell's values scatter about the glass's.", "atoms_in_the_cell": {"Hf": 26, "N": 14, "O": 49, "Y": 12}, "structure": {"method": "A learned potential's quench, last relaxed in r²SCAN+rVV10 by our DFT code.", "cubic_cell_side_angstrom": 11.026, "positions_angstrom": {"Hf": [[0.7, 6.03, 8.04], [9.65, 8.86, 3.54], [7.19, 6.8, 3.08], [8.02, 3.66, 4.43], [2.11, 1.85, 7.38], [2.89, 8.01, 9.14], [8.77, 6.4, 8.81], [8.4, 3.17, 10.08], [8.05, 0.69, 6.71], [6.22, 9.66, 4.06], [3.43, 4.81, 7.28], [3.4, 9.77, 6.44], [3.72, 0.71, 2.94], [10.35, 3.49, 6.78], [8.55, 0.83, 3.76], [10.14, 0.17, 1.16], [0.56, 3.31, 9.65], [1.17, 5.82, 4.35], [5.44, 10.97, 8.69], [9.31, 6.52, 5.64], [2.61, 0.19, 10.98], [4.18, 7.02, 4.97], [6.31, 8.28, 7.42], [8.64, 10.92, 9.36], [5.1, 1.67, 5.66], [0.34, 1.12, 4.76]], "N": [[7.95, 8.19, 4.55], [1.32, 6.78, 9.85], [6.97, 0.37, 4.99], [10.14, 4.61, 8.71], [9.99, 10.55, 4.74], [1.78, 4.09, 8.17], [5.24, 8.68, 5.6], [10.14, 7.36, 7.52], [8.73, 5.42, 3.64], [9.3, 2.17, 5.33], [10.96, 7.62, 4.46], [0.06, 5.25, 5.9], [7.21, 10.09, 7.84], [4.58, 9.15, 8.25]], "O": [[2.41, 1.71, 9.43], [1.9, 9.16, 7.65], [3.22, 1.85, 1.27], [4.16, 10.99, 4.81], [0.63, 6.86, 1.63], [5.04, 6.14, 6.69], [6.24, 8.46, 2.36], [3.7, 2.93, 6.5], [5.54, 5.92, 3.86], [7.66, 2.42, 2.86], [6.93, 7.46, 9.44], [0.96, 2.69, 5.82], [7.61, 6.67, 7.03], [4.58, 0.67, 10.42], [5.57, 0.01, 2.52], [2.64, 8.48, 4.98], [0.72, 1.02, 0.28], [2.59, 6.68, 7.48], [6.53, 2.92, 10.86], [8.46, 1.89, 8.53], [4.49, 2.41, 3.78], [0.04, 9.6, 1.97], [1.61, 4.45, 2.92], [4.75, 4.41, 8.82], [1.88, 3.87, 0.07], [2.0, 9.44, 10.35], [9.69, 10.72, 7.65], [3.04, 6.76, 3.04], [3.9, 0.56, 7.34], [2.97, 5.31, 5.2], [1.8, 1.23, 3.45], [0.12, 2.02, 8.16], [9.58, 9.77, 10.67], [4.34, 4.63, 1.0], [8.37, 10.58, 2.17], [4.03, 7.02, 10.51], [6.29, 3.42, 5.4], [1.53, 0.16, 6.13], [8.58, 4.55, 6.28], [8.79, 1.26, 11.01], [7.23, 6.1, 1.11], [6.88, 10.49, 10.39], [8.92, 7.78, 1.98], [10.37, 1.5, 2.7], [2.89, 10.23, 1.79], [7.49, 4.8, 9.23], [6.24, 1.52, 7.4], [9.36, 6.99, 10.61], [10.02, 3.72, 0.27]], "Y": [[0.12, 8.23, 10.99], [0.0, 9.35, 6.6], [1.12, 2.65, 1.84], [7.55, 8.46, 0.4], [4.02, 4.41, 3.18], [5.78, 5.68, 10.57], [1.85, 8.61, 2.93], [4.02, 2.98, 10.48], [6.68, 1.03, 0.99], [9.62, 5.71, 1.44], [6.53, 4.63, 7.23], [2.45, 5.91, 0.69]]}}, "density": {"method": "The volume that VASP's r²SCAN+rVV10 gave after the learned potential's quench.", "known_error": "It was 4% from the measured density (root mean square) in 45 oxide glasses and dense films.", "g_per_cm3": 8.28}, "thermal_conductivity": {"method": "Calculated by the harmonic theory of Allen and Feldman, in r²SCAN+rVV10 without spin, by our plane-wave PAW DFT code. That relaxed the cell's atoms again at its volume, to 0.003 eV/Å, and found its force constants by perturbation theory, at 500 eV and Γ. They were interpolated to 4×4×4 wavevectors, with the long-ranged forces of the Born charges. A mode's diffusivity sums its couplings to the others by the heat flux, and we gave that sum's delta function a Gaussian's standard deviation of 1.1 meV, which is four spacings of the lower half of the modes. The modes have Bose–Einstein statistics, and the structure is frozen at every temperature. Anharmonicity, the long free paths of sound waves, any electrons' heat and a film's interfaces are left out.", "known_error": "It usually reads low, and it failed its check on films. For about 55 bulk oxide glasses at room temperature, it gave a median 0.8 of the measured value, and 0.65 to 1.1 for eight in ten. About a quarter of those were measured as diffusivities, which we multiplied by our own heat capacities. For 19 oxide and nitride films the median was 0.8 too, but that range was 0.5 to 1.6, and it predicted the changes between one laboratory's films no better than assuming none. In–Zn and In–Ga–Zn oxides read 0.45 to 0.75, and no oxide of Hf or Zr could be checked. Other temperatures are nearly unchecked, and the cold values can be much lower still, as Si₃N₄'s was at 100 K.", "at_300_k_w_per_m_k": 0.835, "along_x_y_and_z_at_300_k_w_per_m_k": [0.846, 0.817, 0.842], "by_temperature_w_per_m_k": {"100 K": 0.413, "150 K": 0.573, "200 K": 0.691, "250 K": 0.776, "300 K": 0.835, "400 K": 0.908, "500 K": 0.948, "600 K": 0.972}}, "dielectric_response": {"method": "Perturbation theory in r²SCAN+rVV10 by our DFT code, on a shifted 2×2×2 mesh, with the ions' part from the harmonic modes at Γ. One soft mode can dominate that part in a cell.", "known_error": "These weren't themselves checked against measurements. In 356 oxide cells both constants were a median 2% above those of a method in VASP, whose static constant erred by about 25% against measured oxides. That one was 1.6 to 1.8 times too high for five of nine films with much La or Zr, and only 0.4 to 0.6 of the four highest measured constants, those of Nb₂O₅, SrTa₂O₆, LaLuO₃ and a bismuth borate.", "electronic_dielectric_constant": 4.87, "static_dielectric_constant": 21.7, "mean_born_charges_e": {"Hf": 4.74, "N": -3.14, "O": -2.59, "Y": 3.96}}, "notes_on_the_results": {"remarks": ["1 of the 6 melts showed Bragg peaks at first, and ended amorphous only when cooled again, faster."]}, "run_times": ["r²SCAN+rVV10 relaxation, perturbation theory with a field and Allen–Feldman sums in our DFT code (101 atoms): 870 s on 16 vCPUs (AMD EPYC)."]}